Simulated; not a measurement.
{"formula": "MnCu4Sn", "space_group": "F-43m", "property": "phonon spectrum", "method": {"name": "harmonic phonons by finite displacements in r²SCAN", "program": "The DFT code for the forces and phonopy 4.13 for the interpolation, with our own scripts for the force constants and sums", "known_error": "In our tests on crystals that r²SCAN makes magnetic metals, the highest optical frequency at Γ, without any longitudinal shift, was typically 4% from the measured one and at worst 19% (12 crystals), but it gave a stable ferromagnet (hcp Co) a large imaginary mode in two programs."}, "notes": ["The force constants are from frozen waves at 4 distinct wavevectors, on a superlattice that is at least 9 Å across. One 10.5 Å across wasn't run, since it might have passed our limits on one calculation's memory, time or number of runs.", "Its magnetic state has less symmetry than its space group, as has any distortion that comes with it, which can split modes, and where it makes two kinds of one named point, the softer is listed.", "The electrons are smeared by 0.15 eV, which weakens any anomaly that comes from the Fermi surface.", "On a superlattice under 10 Å across the displacements may be off by 5% or more, since it has few of the long waves on which they rest.", "The sums over the modes are given whether or not the crystal survives to each temperature, and leave out anharmonicity, thermal expansion, the electrons' part and the spins' part.", "The k-points can move a metal's low modes far: in our tests a denser mesh raised one by half in one metal, and made a large imaginary one real in another.", "An instability that the Fermi surface causes between the calculated wavevectors could be missed, as could a weak one to a uniform strain.", "The Debye temperature is that of a Debye spectrum with the same mean frequency, and can lie far from the usual one, which rests on the sound waves.", "The dispersion's lines are in the reciprocal axes of the conventional cell, and run from Γ up to the wave that doubles the primitive cell. A point with * is interpolated, which is least sure for the lowest branches, and can make a real mode imaginary. On a superlattice under 10 Å across, a low mode with * can be off by half or more, as one was in our test of HfVGe. The moments make some equivalent directions unlike. Each line is only one of those, and its indices don't say which.", "The values leave out spin–orbit coupling.", "The remaining notes are on the crystal's structure and ground state.", "r²SCAN can give a metal moments that are too large, or that the real one lacks, and can choose the wrong order."], "structure": {"cell": {"a": 6.924}, "sites": [["Mn", "4a", 0, 0, 0], ["Cu", "16e", 0.6256, 0.6256, 0.6256], ["Sn", "4c", 0.25, 0.25, 0.25]], "relaxed_in": "r²SCAN", "starting_structure": "a calculated one from the Materials Project"}, "values": {"has_imaginary_modes": false, "highest_frequency_cm-1": 331, "optical_frequencies_at_gamma_cm-1": [70, 70, 71, 127, 127, 127, 138, 138, 144, 177, 177, 240, 240, 240, 331], "frequencies_at_zone_boundary_cm-1": {"L": [67, 67, 76, 85, 85, 105, 129, 129, 144, 144, 152, 160, 165, 165, 228, 228, 237, 307], "X": [68, 69, 85, 86, 112, 119, 120, 120, 137, 139, 166, 174, 175, 176, 204, 204, 274, 281]}, "dispersion_cm-1": {"(ζ, 0, 0)": {"ζ = 0": [0, 0, 0, 70, 70, 71, 127, 127, 127, 138, 138, 144, 177, 177, 240, 240, 240, 331], "ζ = 1/4*": [29, 30, 54, 73, 74, 76, 121, 123, 127, 139, 144, 148, 173, 179, 236, 236, 241, 327], "ζ = 1/2*": [52, 52, 82, 82, 90, 99, 116, 118, 127, 138, 154, 156, 164, 182, 227, 227, 247, 315], "ζ = 3/4*": [64, 65, 86, 86, 108, 112, 117, 118, 137, 148, 150, 166, 167, 181, 213, 213, 259, 298], "ζ = 1": [68, 69, 85, 86, 112, 119, 120, 120, 137, 139, 166, 174, 175, 176, 204, 204, 274, 281]}, "(ζ, ζ, 0)": {"ζ = 0": [0, 0, 0, 70, 70, 71, 127, 127, 127, 138, 138, 144, 177, 177, 240, 240, 240, 331], "ζ = 1/4*": [36, 42, 72, 74, 77, 86, 118, 122, 124, 140, 147, 150, 172, 179, 233, 235, 241, 323], "ζ = 1/2*": [63, 76, 81, 94, 94, 104, 118, 120, 136, 144, 147, 159, 168, 181, 221, 224, 248, 305], "ζ = 3/4*": [71, 84, 84, 94, 108, 112, 119, 120, 133, 135, 162, 164, 178, 178, 210, 211, 266, 286], "ζ = 1": [68, 69, 85, 86, 112, 119, 120, 120, 137, 139, 166, 174, 175, 176, 204, 204, 274, 281]}, "(ζ, ζ, ζ)": {"ζ = 0": [0, 0, 0, 70, 70, 71, 127, 127, 127, 138, 138, 144, 177, 177, 240, 240, 240, 331], "ζ = 1/8*": [23, 24, 50, 71, 74, 76, 122, 125, 125, 140, 143, 146, 176, 177, 238, 238, 239, 328], "ζ = 1/4*": [43, 43, 72, 85, 86, 90, 120, 121, 123, 142, 145, 153, 174, 175, 233, 233, 239, 320], "ζ = 3/8*": [59, 59, 74, 89, 89, 103, 125, 126, 139, 145, 146, 159, 170, 170, 229, 229, 238, 311], "ζ = 1/2": [68, 68, 74, 85, 85, 103, 131, 132, 146, 146, 151, 160, 165, 166, 227, 228, 237, 307]}}, "density_of_states": {"bin_width_cm-1": 20, "percent_of_modes": [0, 1, 2, 10, 15, 10, 16, 9, 15, 1, 5, 6, 4, 1, 2, 3, 0]}, "mean_frequency_cm-1": 149, "mean_frequency_by_element_cm-1": {"Mn": 131, "Cu": 162, "Sn": 111}, "debye_temperature_of_the_mean_frequency_K": 285, "widest_gap_cm-1": 21, "branch_groups": [{"branches": 14, "range_cm-1": [0, 183], "kinetic_energy_percent": {"Cu": 57, "Mn": 21, "Sn": 21}}, {"branches": 4, "range_cm-1": [204, 331], "kinetic_energy_percent": {"Cu": 99}}], "zero_point_energy_meV_per_atom": 27.6, "vibrational_free_energy_meV_per_atom": {"50 K": 27, "100 K": 23, "200 K": 1, "298 K": -31, "600 K": -174, "1000 K": -423}, "vibrational_entropy_J_per_K_mol_atoms": {"50 K": 4.0, "100 K": 13.0, "200 K": 27.0, "298 K": 36.3, "600 K": 53.2, "1000 K": 65.9}, "isochoric_heat_capacity_J_per_K_mol_atoms": {"50 K": 8.6, "100 K": 17.2, "200 K": 22.4, "298 K": 23.7, "600 K": 24.6, "1000 K": 24.8}, "isochoric_specific_heat_at_298_K_J_per_g_K": 0.333, "mean_on_site_force_constant_N_per_m": {"Mn": 59, "Cu": 118, "Sn": 94}, "rms_displacement_along_one_axis_at_298_K_Å": {"Mn": 0.102, "Cu": 0.095, "Sn": 0.086}, "rms_displacement_along_one_axis_at_0_K_Å": {"Mn": 0.05, "Cu": 0.045, "Sn": 0.038}}, "ground_state": {"method": "r²SCAN", "program": "dft", "energy_above_hull_meV_per_atom": 5, "magnetic_order": "antiferromagnetic"}, "notes_on_the_results": {"notes": ["The zone's boundary is listed only where a wave doubles the cell. The softest mode there has 90% of its kinetic energy on Cu, and moves the atoms mostly across the wavevector. Cu moves furthest.", "The forces are those of its calculated antiferromagnetic order at 0 K."]}, "run_times": {"this_property": ["r²SCAN single point, 38 runs (spin-polarised): from 19 s (12 atoms, 500 k-points) to 2.5 min (24 atoms, 250 k-points) on 16 vCPUs, summing to 50 min.", "phonopy, phonon spectrum and thermal properties from given force constants (6 atoms): 2 s on 4 vCPUs (AMD EPYC).", "phonopy, phonon density of states from given force constants (6 atoms): 2 s on 4 vCPUs (AMD EPYC).", "phonopy, phonon dispersion from given force constants (6 atoms): 2 s on 4 vCPUs (AMD EPYC).", "Together these used 13 vCPU-hours."]}}